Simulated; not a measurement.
{"formula": "CrPt3", "space_group": "Pm-3m", "property": "optical response and colour of a metal", "method": {"name": "r²SCAN", "program": "dft", "known_error": "In our tests on 21 metals, its reflectance near 633 nm missed the measured one by 4 percentage points in the median, but by 19 to 28 in copper, TiN and AuAl₂, and in an earlier test by 38 in VN."}, "notes": ["The spectrum is that of independent particles, without local fields or spin–orbit coupling. The free electrons' damping isn't calculated, but taken as 0.1 eV. The transitions between bands are smeared by 0.1 eV, and their lifetimes, which would smooth peaks and dips, are left out.", "A reflectance is a flat surface's at normal incidence, and the colour is that of its mirror reflection in daylight. They and ε are means over polarisations. The film is free-standing and has that mean ε, and the sunlight is AM1.5G. The sphere is far smaller than the wavelength, and a value for a range is a mean over photon energy. The dip is the lowest clear local minimum from 390 to 750 nm, and its place is only rough.", "These are the figures of the magnetic order that is given, and can change much with that order. The plasma energy and colour can be far off if the moments are false. Its magnetic order, with its orbitals, has less symmetry than the structure, and so adds to any difference between polarisations. Domains, or warmth, would average that part out.", "The lowest plasmon is taken as the first energy at which ε₁ rises through zero with an ε₂ under 2, or under 5 if that zero is sharp.", "The remaining notes are on the crystal's structure and ground state.", "A non-collinear magnetic order, of which none was calculated, may be lower.", "r²SCAN can give a metal moments that are too large, or that the real one lacks, and can choose the wrong order."], "caution": "The crystal's structure or ground state is in some doubt; see the notes after the results.", "values": {"unscreened_plasma_energy_of_free_electrons_eV": 4.08, "polarisation_of_plasmon_and_onset": "in the direction in which the crystal conducts best", "lowest_plasmon_eV": null, "interband_onset_eV": null, "reflectance_percent": {"450 nm": 59, "550 nm": 67, "633 nm": 68, "650 nm": 70}, "permittivity_at_633_nm": {"ε1": -13, "ε2": 25}, "dip_in_reflectance": {"wavelength_nm": 420, "reflectance_percent": 56}, "interband_ε2": {"0.5 eV": 90, "0.75 eV": 106, "1 eV": 80, "1.25 eV": 54, "1.5 eV": 38, "2 eV": 25, "3 eV": 17, "5 eV": 6.4}, "plasmonic_quality_−ε1/ε2_at_633_nm": 0.52, "colour_CIELAB": {"L*": 85, "a*": -2, "b*": 6, "C*": 6}, "sunlight_absorbed_by_an_opaque_piece_percent": 29, "daylight_through_a_10_nm_film_percent": 17, "width_of_hyperbolic_range_eV": null, "absorption_of_a_small_sphere_in_water_um2_per_um3": {"400 to 700 nm": 13, "700 to 1350 nm": 2.7}, "mean_interband_ε2_from_800_to_2500_nm": 74}, "structure": {"cell": {"a": 3.9}, "sites": [["Cr", "1a", 0, 0, 0], ["Pt", "3c", 0, 0.5, 0.5]], "relaxed_in": "r²SCAN", "starting_structure": "a measured one from the Crystallography Open Database"}, "ground_state": {"method": "r²SCAN", "program": "dft", "energy_above_hull_meV_per_atom": 0, "magnetic_order": "antiferromagnetic", "kind_of_order_is_decided_in_this_method": false}, "notes_on_the_results": {"notes": ["The free electrons' plasma energy is 4.08 eV (4.6 along a, 4.6 along b and 2.8 along c). The plasmon is given for light polarised in the direction in which the crystal conducts best. That polarisation's ε₁ first rises through zero at 11.12 eV, but with an ε₂ of 2.5 that is too damped to count as a plasmon. With such a loss a zero counts only if its width is under a fifth of its energy, and this one's is 6.68 eV. That polarisation has no plasmon up to 24 eV.", "For light polarised in the direction in which the crystal conducts best, the ε₂ of the transitions between bands is already over 1 at 0.3 eV, the lowest energy that is looked at, so no onset is given.", "At 633 nm, depending on the polarisation, the reflectance runs from 66 to 72%, a contrast of 5 points by the unrounded values.", "The absorption of a small sphere of it in water has no strong, clear peak between 0.5 and 5 eV, but rises to 79 μm² per μm³ by 5 eV. The sphere's plasmon needs ε₁ near −3.5 and a small ε₂.", "From 0.44 eV to 1.05 eV, ε₁ is negative for one polarisation and positive for another. But to count as hyperbolic it has to be larger in size than ε₂ in both, and no such range is 0.05 eV wide. Within that stretch it comes nearest at 0.60 eV, where ε is −43 + 100i along a and 38 + 101i along c.", "The order of its spins splits polarisations that the structure makes alike, so its contrast between polarisations and any hyperbolic range may owe something to that order, and aren't given as values.", "The remaining notes are on the crystal's structure and ground state.", "Learned potentials relaxed some other structures of this formula and put them higher, and DFT didn't calculate them, so one may still be lower.", "The magnetic order is undecided, since the lowest states are too close to rank with confidence.", "In its magnetic order, a distortion strains the crystal by up to 0.5% and shifts atoms by up to 0.04 Å, which is averaged out in the structure that is given."]}, "run_times": {"this_property": ["r²SCAN single point with independent-particle optics (16 atoms, 864 k-points, 153 empty bands, spin-polarised): 3.2 h on 16 vCPUs (AMD EPYC)."]}}